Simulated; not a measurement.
{"formula": "TiRhPdZn", "space_group": "F-43m", "property": "plasma frequency and Fermi velocity", "method": {"name": "r²SCAN", "program": "The DFT code and BoltzTraP2 26.3.1", "known_error": "In our tests on 28 metals, its plasma frequencies missed the measured ones by 13% in the median and were mostly too high, most of all in the magnets Fe and FeSn, at 1.7 and 2.6 times the measured."}, "notes": ["BoltzTraP2 interpolated the bands from 120 irreducible k-points. The sums over the Fermi surface are at 300 K, without spin–orbit coupling. The plasma frequency is Drude's, unscreened. All electrons are taken to have one mean free path λ, which isn't calculated. Correlations that make electrons heavier are left out."], "values": {"plasma_frequency_eV": 4.53, "rms_fermi_velocity_1e5_m_per_s": 3.73, "resistivity_times_mean_free_path_1e-16_ohm_m2": 9.48}, "structure": {"cell": {"a": 6.11}, "sites": [["Ti", "4a", 0, 0, 0], ["Rh", "4c", 0.25, 0.25, 0.25], ["Pd", "4d", 0.75, 0.75, 0.75], ["Zn", "4b", 0.5, 0.5, 0.5]], "relaxed_in": "r²SCAN", "starting_structure": "a calculated one from the Alexandria database"}, "ground_state": {"method": "r²SCAN", "program": "dft", "energy_above_hull_meV_per_atom": 55, "magnetic_order": "none"}, "notes_on_the_results": {"notes": ["On their own k-mesh, these sums have 0.81 states per eV and atom at the Fermi level."]}, "run_times": {"this_property": ["r²SCAN single point with band energies, 3 runs (4 atoms, 9×9×9 k-mesh): from 11 s (bands at 56 k-points) to 16 s (bands at 320 k-points) on 4 vCPUs (Intel Xeon), summing to 42 s.", "BoltzTraP2, band interpolation and Boltzmann transport, 2 runs (4 atoms, 3 bands): 5 s (56 irreducible k-points) and 5 s (120 irreducible k-points) on 4 vCPUs (Intel Xeon).", "Together these used 3.5 vCPU-minutes."]}}